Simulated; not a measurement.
{"material": "amorphous Zr₀.₉Si₀.₁O₂ on monolayer MoS₂", "family": "amorphous insulators on monolayer channels", "design": {"channel": "MoS2", "host": "Zr", "guest": "Si", "share": 0.1, "nitrogen": 0}, "what": "one periodic stack of amorphous Zr₀.₉Si₀.₁O₂ and monolayer MoS₂, with two interfaces", "formula": "Mo12Zr33H8O78S24Si4", "method": "A stack is periodic, with one perfect trigonal prismatic sheet of 12 formula units between the two faces of a film of the insulator. The film was melted and quenched alone by the learned potential PET-MAD, with every mass set to 25 u, and four hydrogens on each face, which extra anions balance (two H₂O in an oxide). Restraints kept it within 21 Å, the anions apart, and each hydrogen on an anion near its face. That potential, with D3's dispersion, laid the sheet on the film and set the stack's height. Then r²SCAN+rVV10 relaxed its atoms for up to about eight steps at Γ, and r²SCAN at one other k-point lined up the sheet and the film's middle by the potentials at their atoms. The insulator's edges are medians over 6 cells of the glass alone, which PET-MAD quenched and r²SCAN relaxed. They are from PBE0 with 1/ε∞ of exact exchange, in one snapshot of PET-MAD's zero-point and 300 K vibrations. The sheet is cut from the 2H crystal, as r²SCAN+rVV10 relaxes that. Its edges are the free sheet's in HSE06, each moved as spin–orbit coupling moves r²SCAN's. The code is our DFT code, but for the crystal, the spin–orbit shifts and the glass's ε∞, which are VASP's.", "check_against_measurements": {"summary": "This method failed its check, against 20 barriers for holes by photoemission on MoS₂ and WS₂ of one or more layers. A change of insulator was 1.31 eV off (root mean square), where 0.5 was allowed and predicting no change gives 1.28. The values were 1.0 eV off, and the worst, one each of TiO₂ and ZnO, 2.5 eV. Three changes of channel on silica were 0.95 eV off, against 0.57. Six conduction edges by internal photoemission were from 0.4 eV too low to 1.4 eV too high. These figures are from before hydrogen was tethered to the anions in the melt. The channel's gap, which the barrier for electrons subtracts, is unchecked, as are the density, the permittivity and the bonds.", "properties": {}}, "caveats": ["The barriers rest on the dipoles of the film's faces, which the potential and the assumed amount of hydrogen set, and the standard errors leave that out. The potential feels no long-range field, and nothing keeps a film unpolarised. So a stack's barriers are for the film's middle, between faces whose own can differ by 2 eV. An insulator that is grown on a sheet may meet it quite differently, and its screening of the sheet's gap isn't included.", "A stack has a gap if r²SCAN gives it over 0.3 eV at its one k-point. The others are averaged in, and the mean is unsound if they are the majority.", "By our own rule, a cell is partly crystallised if its cations' strongest Bragg peak is over half a perfect crystal's. Glassy ones have 0.15 to 0.4 of it, and some lie between.", "The hybrid's gaps of these glasses can miss those of real films by about 2 eV either way. Silica's is 9.9 eV against a measured 8.9 (Afanas'ev and Stesmans, 2000).", "The quick quench leaves defects in some films, such as molecules of water, or silicon with under four anions."], "against_photoemission": "This very pair wasn't compared. In the check's ZrO₂ on monolayer MoS₂, the barrier for holes is 1.51 eV below one group's measured value. In the check's ZrO₂ on multilayer MoS₂, the barrier for holes is 0.23 eV above one group's measured value. Those two groups' measurements conflict by about 1.7 eV, once the calculated change with thickness is allowed for. This design may miss by another amount.", "this_stack": {"electron_barrier_ev": 1.985, "hole_barrier_ev": 1.626, "r2scan_gap_at_one_k_point_ev": 2.136}, "mean_of_all_stacks": {"electron_barrier_ev": 1.782, "hole_barrier_ev": 1.828, "percent_with_a_gap": 100.0}, "partly_crystallised": false, "strongest_bragg_peak_of_the_cations": 0.222, "closest_pair_across_without_hydrogen": {"atoms": "S–O", "angstrom": 2.96}, "hydrogens_on_no_anion": 0, "oxygens_with_two_or_more_hydrogens": 0, "silicons_with_under_four_anions": 0, "quench_ps": 14.4, "structure_from_learned_potential": {"lattice_angstrom": [[11.0, 0.0, 0.0], [-5.5, 9.526, 0.0], [0.0, 0.0, 25.178]], "sites_fractional": [["Mo", 0.1648, 0.6592, 0.0555], ["S", 0.8302, 0.3252, 0.9941], ["S", 0.832, 0.3256, 0.1175], ["Mo", 0.3312, 0.9911, 0.0563], ["S", 0.9973, 0.6579, 0.994], ["S", 0.9983, 0.659, 0.1174], ["Mo", 0.1647, 0.1574, 0.0555], ["S", 0.8307, 0.8233, 0.9937], ["S", 0.8316, 0.8256, 0.1172], ["Mo", 0.3317, 0.492, 0.0558], ["S", 0.9983, 0.1583, 0.9933], ["S", 0.9965, 0.1562, 0.1161], ["Mo", 0.4977, 0.8255, 0.0559], ["S", 0.1652, 0.4925, 0.9938], ["S", 0.1647, 0.4929, 0.1169], ["Mo", 0.4984, 0.3258, 0.0567], ["S", 0.1652, 0.991, 0.994], ["S", 0.1639, 0.9913, 0.1175], ["Mo", 0.6645, 0.6579, 0.0561], ["S", 0.3325, 0.3244, 0.9946], ["S", 0.3302, 0.3249, 0.1178], ["Mo", 0.83, 0.9905, 0.0548], ["S", 0.499, 0.6597, 0.9945], ["S", 0.4979, 0.6588, 0.1177], ["Mo", 0.6647, 0.1583, 0.0562], ["S", 0.3318, 0.8259, 0.9941], ["S", 0.3309, 0.8247, 0.1177], ["Mo", 0.8309, 0.4919, 0.0561], ["S", 0.4983, 0.1595, 0.9956], ["S", 0.4981, 0.1584, 0.1181], ["Mo", 0.9978, 0.8244, 0.0556], ["S", 0.6641, 0.4916, 0.9947], ["S", 0.6651, 0.4926, 0.1181], ["Mo", 0.9976, 0.3249, 0.0552], ["S", 0.6631, 0.9922, 0.9938], ["S", 0.665, 0.9917, 0.1174], ["O", 0.193, 0.1607, 0.7062], ["Zr", 0.7571, 0.7909, 0.7905], ["Zr", 0.5646, 0.5686, 0.357], ["O", 0.6095, 0.3824, 0.868], ["O", 0.6594, 0.8852, 0.7517], ["O", 0.0579, 0.6176, 0.3657], ["O", 0.91, 0.0043, 0.8012], ["O", 0.5061, 0.3344, 0.6646], ["O", 0.5136, 0.5749, 0.6902], ["O", 0.7885, 0.1098, 0.693], ["Zr", 0.4786, 0.2221, 0.5912], ["O", 0.2375, 0.3918, 0.6395], ["Zr", 0.8531, 0.4582, 0.5438], ["O", 0.6269, 0.06, 0.3617], ["O", 0.0547, 0.1788, 0.5728], ["Zr", 0.0677, 0.7448, 0.7734], ["Zr", 0.5611, 0.3521, 0.4798], ["O", 0.4347, 0.0878, 0.3194], ["O", 0.2523, 0.7795, 0.5025], ["Zr", 0.6872, 0.5742, 0.6684], ["Zr", 0.1222, 0.1486, 0.7805], ["Zr", 0.8324, 0.7271, 0.5561], ["O", 0.9244, 0.766, 0.4203], ["O", 0.219, 0.3113, 0.4994], ["Zr", 0.8909, 0.575, 0.413], ["O", 0.0025, 0.0506, 0.4807], ["O", 0.948, 0.3401, 0.5558], ["Zr", 0.2929, 0.173, 0.3223], ["O", 0.0006, 0.2613, 0.7702], ["Zr", 0.0329, 0.9667, 0.4111], ["Zr", 0.4284, 0.4007, 0.8322], ["Zr", 0.3279, 0.024, 0.8134], ["O", 0.1318, 0.9584, 0.3376], ["O", 0.241, 0.5805, 0.4316], ["O", 0.6514, 0.2909, 0.5423], ["O", 0.0328, 0.2983, 0.4238], ["O", 0.733, 0.3655, 0.4348], ["O", 0.9818, 0.2032, 0.316], ["O", 0.3824, 0.1582, 0.5157], ["Zr", 0.97, 0.2158, 0.4987], ["O", 0.6158, 0.5924, 0.8136], ["O", 0.6035, 0.7293, 0.4025], ["O", 0.9442, 0.523, 0.8069], ["Zr", 0.8541, 0.1602, 0.3768], ["O", 0.2206, 0.2629, 0.2738], ["Zr", 0.3552, 0.3811, 0.697], ["O", 0.7517, 0.2721, 0.7693], ["Zr", 0.1642, 0.0825, 0.5297], ["Zr", 0.3835, 0.9866, 0.4729], ["O", 0.4707, 0.0893, 0.8737], ["O", 0.363, 0.9055, 0.4011], ["O", 0.7917, 0.7623, 0.7173], ["O", 0.4672, 0.439, 0.4376], ["O", 0.4473, 0.0646, 0.7502], ["O", 0.0438, 0.2959, 0.2152], ["Si", 0.1754, 0.6155, 0.4838], ["Si", 0.606, 0.0449, 0.6057], ["O", 0.5296, 0.3472, 0.7692], ["O", 0.858, 0.9808, 0.3902], ["Zr", 0.785, 0.0931, 0.7779], ["Zr", 0.3192, 0.444, 0.5653], ["O", 0.4675, 0.3877, 0.5576], ["Zr", 0.2603, 0.3832, 0.4211], ["O", 0.1828, 0.971, 0.4666], ["Zr", 0.0944, 0.9818, 0.6534], ["O", 0.1315, 0.9622, 0.7751], ["Zr", 0.9624, 0.413, 0.7449], ["Zr", 0.7252, 0.8945, 0.6731], ["Zr", 0.7438, 0.4917, 0.8038], ["O", 0.9376, 0.0224, 0.659], ["O", 0.2283, 0.8177, 0.8207], ["O", 0.3486, 0.5097, 0.3578], ["O", 0.9922, 0.6384, 0.5803], ["O", 0.1157, 0.6138, 0.729], ["O", 0.7522, 0.8127, 0.5109], ["O", 0.5609, 0.8894, 0.6293], ["O", 0.5957, 0.161, 0.644], ["O", 0.7645, 0.098, 0.586], ["Zr", 0.944, 0.2183, 0.6268], ["Zr", 0.5896, 0.2421, 0.7196], ["O", 0.9749, 0.4084, 0.6623], ["O", 0.479, 0.3396, 0.3352], ["O", 0.4888, 0.1791, 0.4274], ["O", 0.7872, 0.1095, 0.4599], ["O", 0.3646, 0.4792, 0.886], ["O", 0.7429, 0.5254, 0.6008], ["Si", 0.4566, 0.9626, 0.347], ["O", 0.8844, 0.7109, 0.8102], ["O", 0.0061, 0.5434, 0.4781], ["O", 0.0265, 0.9047, 0.5752], ["O", 0.2769, 0.1819, 0.8352], ["O", 0.6899, 0.0508, 0.8462], ["Zr", 0.0934, 0.6408, 0.6468], ["O", 0.3916, 0.8133, 0.3152], ["O", 0.2652, 0.1059, 0.6086], ["O", 0.7244, 0.5154, 0.362], ["Zr", 0.2409, 0.6263, 0.3483], ["O", 0.2783, 0.7346, 0.6223], ["O", 0.7762, 0.4896, 0.7205], ["O", 0.0709, 0.7998, 0.6842], ["O", 0.5995, 0.6501, 0.2862], ["Si", 0.1027, 0.3128, 0.276], ["O", 0.5173, 0.8784, 0.4891], ["O", 0.4766, 0.0116, 0.5647], ["O", 0.2049, 0.1904, 0.3889], ["O", 0.2887, 0.3756, 0.7727], ["O", 0.8162, 0.3188, 0.3365], ["O", 0.7449, 0.7558, 0.6215], ["O", 0.4733, 0.6388, 0.569], ["O", 0.2272, 0.5576, 0.5339], ["O", 0.7726, 0.5607, 0.4974], ["Zr", 0.6854, 0.8827, 0.4539], ["Zr", 0.4069, 0.7713, 0.5595], ["Zr", 0.6193, 0.282, 0.3639], ["O", 0.1479, 0.4728, 0.2943], ["H", 0.8972, 0.4051, 0.3247], ["H", 0.5755, 0.7095, 0.2666], ["H", 0.9968, 0.3474, 0.2073], ["H", 0.1268, 0.8701, 0.3302], ["H", 0.4545, 0.0811, 0.9116], ["H", 0.5797, 0.2832, 0.8742], ["H", 0.347, 0.5278, 0.9138], ["H", 0.6124, 0.057, 0.8622]]}, "structure_after_r2scan": {"lattice_angstrom": [[11.0, 0.0, 0.0], [-5.5, 9.526, 0.0], [0.0, 0.0, 25.178]], "sites_fractional": [["Mo", 0.2331, 0.6834, 0.0536], ["S", 0.8999, 0.3494, 0.9911], ["S", 0.9, 0.3503, 0.1147], ["Mo", 0.4, 0.0162, 0.0533], ["S", 0.0669, 0.683, 0.991], ["S", 0.066, 0.6833, 0.1153], ["Mo", 0.2336, 0.183, 0.0526], ["S", 0.8997, 0.8493, 0.9907], ["S", 0.9001, 0.8501, 0.1149], ["Mo", 0.4, 0.5162, 0.0532], ["S", 0.067, 0.1834, 0.9905], ["S", 0.0674, 0.1819, 0.1145], ["Mo", 0.5668, 0.8498, 0.0533], ["S", 0.2326, 0.5171, 0.9922], ["S", 0.233, 0.5157, 0.1155], ["Mo", 0.567, 0.3504, 0.0534], ["S", 0.2334, 0.0159, 0.9909], ["S", 0.233, 0.0164, 0.1149], ["Mo", 0.7333, 0.6831, 0.0531], ["S", 0.401, 0.35, 0.9911], ["S", 0.3995, 0.3493, 0.1152], ["Mo", 0.9004, 0.0164, 0.0527], ["S", 0.5663, 0.683, 0.9911], ["S", 0.5667, 0.6829, 0.1152], ["Mo", 0.7337, 0.1827, 0.0534], ["S", 0.3998, 0.8493, 0.9913], ["S", 0.4003, 0.85, 0.1155], ["Mo", 0.9, 0.5167, 0.053], ["S", 0.5682, 0.1843, 0.992], ["S", 0.5668, 0.183, 0.1154], ["Mo", 0.0664, 0.8495, 0.0529], ["S", 0.7334, 0.5167, 0.9911], ["S", 0.7337, 0.5171, 0.1153], ["Mo", 0.0665, 0.3489, 0.0532], ["S", 0.733, 0.0162, 0.991], ["S", 0.7343, 0.0162, 0.1152], ["O", 0.1697, 0.152, 0.7073], ["Zr", 0.7335, 0.7829, 0.7919], ["Zr", 0.5461, 0.56, 0.3584], ["O", 0.5858, 0.3719, 0.8692], ["O", 0.6395, 0.8796, 0.7525], ["O", 0.0413, 0.6116, 0.3661], ["O", 0.8886, 0.9961, 0.8016], ["O", 0.4853, 0.3273, 0.6657], ["O", 0.4911, 0.5663, 0.6905], ["O", 0.7698, 0.1036, 0.694], ["Zr", 0.4582, 0.2152, 0.5921], ["O", 0.2164, 0.3832, 0.6398], ["Zr", 0.8335, 0.4503, 0.5447], ["O", 0.6085, 0.0503, 0.3632], ["O", 0.034, 0.1699, 0.5733], ["Zr", 0.0454, 0.7384, 0.7739], ["Zr", 0.5424, 0.3455, 0.481], ["O", 0.4183, 0.081, 0.3206], ["O", 0.2318, 0.7714, 0.5026], ["Zr", 0.6661, 0.5669, 0.6693], ["Zr", 0.1008, 0.1417, 0.7821], ["Zr", 0.8135, 0.7192, 0.5567], ["O", 0.9073, 0.7579, 0.4211], ["O", 0.2002, 0.3039, 0.5003], ["Zr", 0.8733, 0.5668, 0.4126], ["O", 0.9848, 0.0448, 0.4808], ["O", 0.9271, 0.3314, 0.5573], ["Zr", 0.2736, 0.1644, 0.3219], ["O", 0.9808, 0.2549, 0.7719], ["Zr", 0.0135, 0.9588, 0.4113], ["Zr", 0.4071, 0.3928, 0.8335], ["Zr", 0.3064, 0.0156, 0.8149], ["O", 0.112, 0.9506, 0.3378], ["O", 0.2223, 0.5728, 0.4322], ["O", 0.6321, 0.2842, 0.5436], ["O", 0.015, 0.2917, 0.4245], ["O", 0.7133, 0.3588, 0.4356], ["O", 0.9658, 0.1969, 0.3171], ["O", 0.3636, 0.1521, 0.5164], ["Zr", 0.9528, 0.2097, 0.4997], ["O", 0.5946, 0.5842, 0.816], ["O", 0.5825, 0.7199, 0.4042], ["O", 0.9235, 0.5176, 0.8082], ["Zr", 0.8368, 0.1528, 0.3777], ["O", 0.2033, 0.257, 0.2735], ["Zr", 0.3333, 0.3726, 0.6978], ["O", 0.732, 0.2651, 0.7691], ["Zr", 0.1446, 0.0754, 0.5303], ["Zr", 0.3637, 0.9798, 0.4732], ["O", 0.4453, 0.0778, 0.8764], ["O", 0.3439, 0.8969, 0.4016], ["O", 0.7681, 0.7538, 0.7184], ["O", 0.4477, 0.4298, 0.4382], ["O", 0.4275, 0.0597, 0.7519], ["O", 0.0199, 0.2868, 0.2163], ["Si", 0.1554, 0.6073, 0.4843], ["Si", 0.5848, 0.0375, 0.6071], ["O", 0.5085, 0.3418, 0.77], ["O", 0.8376, 0.9716, 0.3909], ["Zr", 0.7648, 0.086, 0.7786], ["Zr", 0.3004, 0.438, 0.566], ["O", 0.4488, 0.3818, 0.5586], ["Zr", 0.2405, 0.3744, 0.4216], ["O", 0.1637, 0.9641, 0.4673], ["Zr", 0.0734, 0.9756, 0.6536], ["O", 0.1115, 0.9556, 0.7769], ["Zr", 0.9431, 0.4072, 0.7467], ["Zr", 0.7038, 0.8861, 0.6736], ["Zr", 0.723, 0.4857, 0.8055], ["O", 0.9152, 0.0137, 0.6588], ["O", 0.2066, 0.8094, 0.821], ["O", 0.3297, 0.501, 0.3588], ["O", 0.9741, 0.632, 0.5801], ["O", 0.094, 0.6079, 0.7298], ["O", 0.7343, 0.805, 0.5112], ["O", 0.5391, 0.8819, 0.6307], ["O", 0.5744, 0.1536, 0.6453], ["O", 0.7431, 0.0893, 0.5876], ["Zr", 0.9238, 0.2115, 0.6279], ["Zr", 0.569, 0.2364, 0.7206], ["O", 0.9554, 0.4007, 0.6641], ["O", 0.459, 0.3309, 0.3365], ["O", 0.4707, 0.171, 0.4285], ["O", 0.7706, 0.1026, 0.4609], ["O", 0.3358, 0.4739, 0.8835], ["O", 0.7261, 0.5173, 0.6026], ["Si", 0.439, 0.9549, 0.3478], ["O", 0.8624, 0.7049, 0.8108], ["O", 0.9859, 0.5334, 0.4781], ["O", 0.0059, 0.898, 0.5756], ["O", 0.2566, 0.1746, 0.8365], ["O", 0.671, 0.0489, 0.8472], ["Zr", 0.0716, 0.6335, 0.6476], ["O", 0.3756, 0.8066, 0.3154], ["O", 0.2452, 0.0996, 0.6093], ["O", 0.706, 0.5071, 0.3619], ["Zr", 0.2244, 0.6201, 0.3488], ["O", 0.2566, 0.729, 0.6231], ["O", 0.7545, 0.4838, 0.7224], ["O", 0.0482, 0.7932, 0.6847], ["O", 0.5827, 0.6471, 0.2885], ["Si", 0.0847, 0.306, 0.2763], ["O", 0.498, 0.8727, 0.4904], ["O", 0.4555, 0.0047, 0.5661], ["O", 0.1871, 0.1822, 0.3888], ["O", 0.2682, 0.367, 0.7734], ["O", 0.7984, 0.312, 0.3383], ["O", 0.7246, 0.7474, 0.6221], ["O", 0.4526, 0.6333, 0.5696], ["O", 0.2057, 0.5492, 0.5347], ["O", 0.752, 0.5517, 0.4986], ["Zr", 0.6653, 0.8751, 0.455], ["Zr", 0.3847, 0.7648, 0.5603], ["Zr", 0.6001, 0.274, 0.3648], ["O", 0.1311, 0.4666, 0.2943], ["H", 0.8781, 0.3939, 0.3232], ["H", 0.5652, 0.7156, 0.2722], ["H", 0.9865, 0.3506, 0.2085], ["H", 0.1064, 0.8615, 0.3309], ["H", 0.43, 0.0642, 0.9142], ["H", 0.5558, 0.2729, 0.876], ["H", 0.2953, 0.5229, 0.9008], ["H", 0.5921, 0.0522, 0.8633]]}, "definitions": "The barrier for holes is the channel's valence edge less the insulator's, and that for electrons is the insulator's conduction edge less the channel's. By our own rule, the glass's valence edge passes over one filled level for every 20 anions, which in oxides usually puts it 0.2 to 0.7 eV under the highest, and with nitrogen can put it further. Its conduction edge passes over up to as many empty levels that are spread over fewer than ten atoms.", "run_times": ["r²SCAN and HSE06 on the channel in our DFT code, 2 runs (3 to 12 atoms): 8 to 30 s each on 16 vCPUs (AMD EPYC, Intel Xeon).", "melt, quench and vibrations of the glass with PET-MAD, 6 runs (99 atoms): 1,009 to 1,249 s each on 4 vCPUs (Intel Xeon).", "r²SCAN relaxation of the glass in our DFT code, 6 runs (99 atoms): 98 to 351 s each on 16 vCPUs (AMD EPYC, Intel Xeon).", "levels of the glass in our DFT code, once with HSE06 and twice with dielectric-dependent PBE0, 6 runs (99 atoms): 183 to 368 s each on 16 vCPUs (AMD EPYC).", "melt and quench of the film with PET-MAD, 16 runs (123 atoms): 1,449 to 3,021 s each on 4 vCPUs (AMD EPYC).", "relaxation of the sheet on the film with PET-MAD and D3, 16 runs (159 atoms): 525 to 698 s each on 4 vCPUs (AMD EPYC).", "r²SCAN+rVV10 relaxation of the stack in our DFT code, 16 runs (159 atoms): 65 to 202 s each on 16 vCPUs (AMD EPYC, Intel Xeon)."]}